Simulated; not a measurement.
{"formula": "CuAuZn2", "space_group": "Fm-3m", "property": "surface energy and work function", "of": {"face": "(1 1 1)", "termination": "half a plane of Cu, with Zn at 0.88 Å beneath it as cut"}, "method": {"name": "r²SCAN on a slab", "program": "dft", "known_error": "In our r²SCAN tests, work functions were 0.2 eV too low on average and up to 0.7 (37 faces of 16 crystals), and five elements' mean surface energies within 21% of measurement; compounds' are untested."}, "notes": ["The surface stress is rough: in our test on one face of a metal, it went from 0.8 to 1.9 N/m with the mesh and the thickness.", "The cut leaves half of one plane on each side, and a face that ends in a whole plane can have very different values.", "The cut breaks 24.9 Cu–Zn (2.64 Å), 18.7 Cu–Au (3.05 Å), 18.7 Zn–Zn (3.05 Å) and 12.4 Au–Zn (2.64 Å) bonds per nm², for the two new faces together.", "The slab is bare and stoichiometric. A learned potential (PET-OMat) chose its cut and starting positions, from which r²SCAN relaxed it, with its middle held. A reconstruction may have been missed, and no other thickness was tried.", "The values leave out spin–orbit coupling.", "The remaining notes are on the crystal's structure and ground state.", "A real form can lie above another if it is made at high pressure or temperature. DFT can also misrank two forms, as r²SCAN puts rutile above anatase, and hcp Co above bcc."], "structure": {"cell": {"a": 6.094}, "sites": [["Cu", "4a", 0, 0, 0], ["Au", "4b", 0.5, 0.5, 0.5], ["Zn", "8c", 0.25, 0.25, 0.25]], "relaxed_in": "r²SCAN", "starting_structure": "a measured one from the Crystallography Open Database", "slab": {"atoms": 32, "thickness_A": 14.1, "surface_cell": {"a": 4.31, "b": 7.46, "gamma": 90.0}}}, "values": {"surface_energy_J_per_m2": 1.18, "work_function_eV": 4.44, "tensile_surface_stress_averaged_over_directions_N_per_m": 1.7, "outer_atoms_move_out_from_slab_middle_A": {"Cu": -0.42}}, "ground_state": {"method": "r²SCAN", "program": "dft", "energy_above_hull_meV_per_atom": 15, "magnetic_order": "none"}, "notes_on_the_results": {"notes": ["Another cut of this face gives 1.21 J/m², as the mean of its two sides.", "The remaining notes are on the crystal's structure and ground state.", "The crystal lies 15 meV per atom above another structure of this formula, one from Alexandria in space group I-4m2."]}, "run_times": {"this_property": ["The learned potential PET-OMat, first guess at the structure, which DFT may not use (4 atoms): 9 s on 4 vCPUs (AMD EPYC).", "The learned potential PET-OMat, screening and relaxations of candidate slabs, 3 runs (at most 112 atoms): from 39 s (1 face) to 2.4 min (8 faces) on 16 vCPUs (AMD EPYC), summing to 3.8 min.", "r²SCAN relaxation in a fixed cell, 4 runs (cell with vacuum): from 14 s (16 atoms, 81 k-points, 4 steps) to 60 s (40 atoms, 45 k-points, 4 steps) on 16 vCPUs (AMD EPYC), summing to 2.5 min.", "r²SCAN single point, 5 runs: from 28 s (8 atoms, 2,002 k-points) to 79 s (40 atoms, 91 k-points, cell with vacuum) on 16 vCPUs (AMD EPYC), summing to 3.9 min.", "r²SCAN single point, 3 runs: from 24 s (4 atoms, 3,211 k-points) to 43 s (4 atoms, 3,627 k-points) on 4 vCPUs (AMD EPYC), summing to 1.7 min.", "Together these used 2.8 vCPU-hours.", "These runs were for 4 cuts of its faces together."]}}